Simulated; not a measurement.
{"material": "amorphous Si₇₈Y₂₂ oxynitride with 73% N", "nominal_atomic_percent": {"N": 42.39, "O": 15.68, "Si": 32.71, "Y": 9.23}, "how_its_cells_were_made": "The learned potential PET-MAD-S 1.6 cooled 6 melts of about 99 atoms (starting temperature 3700 to 4000 K) at 81 to 89 K/ps, with its pressure corrected to DFT's, to 45% of their starting temperature, and then to 300 K in a few ps. VASP, in r²SCAN+rVV10 without spin, then relaxed each glass's atoms and volume at 0 K. Springs kept the hot anions from pairing. So fast a quench leaves more disorder than a real glass has, and the composition may really crystallise or unmix.", "cell": "Number 6 of 6. One cell's values scatter about the glass's.", "atoms_in_the_cell": {"N": 43, "O": 15, "Si": 33, "Y": 9}, "structure": {"method": "A learned potential's quench, last relaxed in r²SCAN+rVV10 by our DFT code.", "cubic_cell_side_angstrom": 10.8, "positions_angstrom": {"N": [[0.54, 7.38, 4.52], [6.69, 6.19, 10.16], [7.81, 4.18, 1.52], [0.41, 6.34, 1.85], [2.33, 5.78, 5.54], [5.0, 7.85, 3.42], [7.78, 4.93, 6.38], [8.06, 8.67, 3.05], [7.08, 6.59, 2.17], [2.88, 10.25, 0.14], [7.86, 9.03, 7.02], [10.37, 5.26, 6.39], [5.82, 7.82, 8.25], [6.95, 8.95, 0.4], [1.51, 7.25, 7.22], [1.12, 7.17, 10.12], [6.71, 2.98, 8.68], [3.67, 10.42, 8.28], [3.64, 2.29, 1.25], [1.52, 1.0, 2.13], [9.26, 7.66, 0.44], [7.63, 0.04, 4.83], [10.0, 8.05, 8.09], [3.8, 3.37, 9.51], [1.54, 4.65, 8.25], [1.76, 1.39, 9.87], [3.76, 6.11, 9.25], [5.16, 4.53, 1.06], [0.9, 4.38, 3.28], [9.21, 5.6, 3.96], [3.42, 7.65, 0.81], [3.04, 8.9, 5.41], [6.57, 4.79, 3.99], [3.98, 3.83, 4.28], [0.76, 9.07, 1.36], [7.29, 0.3, 2.32], [7.66, 0.98, 10.48], [6.95, 7.39, 5.28], [2.54, 5.0, 0.74], [1.05, 9.67, 8.6], [9.48, 1.96, 9.06], [10.07, 0.03, 3.31], [5.76, 2.07, 3.52]], "O": [[4.94, 5.84, 5.68], [10.13, 0.66, 0.83], [9.34, 3.03, 4.76], [5.73, 5.15, 7.86], [2.92, 9.45, 2.79], [9.79, 10.66, 6.8], [5.37, 0.26, 0.39], [0.2, 3.6, 0.83], [3.66, 3.93, 7.01], [9.33, 10.11, 9.46], [7.38, 0.81, 7.52], [5.32, 9.62, 6.28], [3.61, 0.84, 5.94], [4.88, 10.52, 3.83], [5.95, 3.08, 6.11]], "Si": [[7.79, 1.75, 8.84], [7.89, 5.16, 2.91], [0.09, 7.6, 0.74], [6.66, 7.76, 3.58], [10.21, 9.77, 8.12], [2.69, 6.51, 10.56], [2.26, 10.65, 9.29], [0.16, 6.0, 3.55], [0.26, 10.61, 1.98], [5.5, 6.3, 8.96], [6.55, 5.75, 5.43], [2.48, 9.02, 1.28], [4.01, 9.09, 3.93], [6.67, 5.31, 0.77], [3.75, 10.11, 6.55], [0.83, 7.92, 8.59], [8.14, 10.59, 6.48], [1.04, 4.76, 1.61], [8.51, 10.32, 3.38], [1.14, 5.55, 6.89], [3.76, 3.76, 0.35], [2.46, 1.16, 0.66], [9.35, 0.75, 10.25], [9.27, 4.49, 5.43], [7.98, 8.0, 1.42], [6.33, 8.43, 6.74], [3.2, 4.59, 8.52], [3.65, 4.82, 5.61], [1.92, 7.52, 5.56], [5.64, 3.41, 4.48], [6.73, 3.98, 7.37], [6.34, 0.53, 3.78], [6.89, 10.6, 0.7]], "Y": [[9.45, 7.41, 5.9], [6.17, 2.4, 1.24], [8.06, 7.99, 9.28], [4.56, 1.95, 7.85], [4.13, 5.87, 2.59], [3.34, 1.66, 3.59], [0.47, 3.16, 9.49], [4.78, 9.15, 10.15], [10.33, 2.53, 2.85]]}}, "density": {"method": "The volume that VASP's r²SCAN+rVV10 gave after the learned potential's quench.", "known_error": "It was 4% from the measured density (root mean square) in 45 oxide glasses and dense films.", "g_per_cm3": 3.39}, "thermal_conductivity": {"method": "Calculated by the harmonic theory of Allen and Feldman, in r²SCAN+rVV10 without spin, by our plane-wave PAW DFT code. That relaxed the cell's atoms again at its volume, to 0.003 eV/Å, and found its force constants by perturbation theory, at 500 eV and Γ. They were interpolated to 4×4×4 wavevectors, with the long-ranged forces of the Born charges. A mode's diffusivity sums its couplings to the others by the heat flux, and we gave that sum's delta function a Gaussian's standard deviation of 1.6 meV, which is four spacings of the lower half of the modes. The modes have Bose–Einstein statistics, and the structure is frozen at every temperature. Anharmonicity, the long free paths of sound waves, any electrons' heat and a film's interfaces are left out.", "known_error": "It usually reads low, and it failed its check on films. For about 55 bulk oxide glasses at room temperature, it gave a median 0.8 of the measured value, and 0.65 to 1.1 for eight in ten. About a quarter of those were measured as diffusivities, which we multiplied by our own heat capacities. For 19 oxide and nitride films the median was 0.8 too, but that range was 0.5 to 1.6, and it predicted the changes between one laboratory's films no better than assuming none. In–Zn and In–Ga–Zn oxides read 0.45 to 0.75, and no oxide of Hf or Zr could be checked. Other temperatures are nearly unchecked, and the cold values can be much lower still, as Si₃N₄'s was at 100 K.", "at_300_k_w_per_m_k": 0.934, "along_x_y_and_z_at_300_k_w_per_m_k": [0.967, 0.849, 0.987], "by_temperature_w_per_m_k": {"100 K": 0.37, "150 K": 0.572, "200 K": 0.727, "250 K": 0.845, "300 K": 0.934, "400 K": 1.06, "500 K": 1.13, "600 K": 1.18}}, "dielectric_response": {"method": "Perturbation theory in r²SCAN+rVV10 by our DFT code, on a shifted 2×2×2 mesh, with the ions' part from the harmonic modes at Γ. One soft mode can dominate that part in a cell.", "known_error": "These weren't themselves checked against measurements. In 356 oxide cells both constants were a median 2% above those of a method in VASP, whose static constant erred by about 25% against measured oxides. That one was 1.6 to 1.8 times too high for five of nine films with much La or Zr, and only 0.4 to 0.6 of the four highest measured constants, those of Nb₂O₅, SrTa₂O₆, LaLuO₃ and a bismuth borate.", "electronic_dielectric_constant": 3.91, "static_dielectric_constant": 9.96, "mean_born_charges_e": {"N": -2.46, "O": -2.08, "Si": 3.16, "Y": 3.63}}, "run_times": ["r²SCAN+rVV10 relaxation, perturbation theory with a field and Allen–Feldman sums in our DFT code (100 atoms): 425 s on 16 vCPUs (AMD EPYC)."]}